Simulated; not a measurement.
{"material": "amorphous SiO₂/largely crystalline HfO₂ with an oxide layer of 75% Pb and 25% Sc", "family": "dipole layers between amorphous silica and largely crystalline hafnia", "design": {"dopant": "Sc", "codopant": "Pb", "share": 75}, "added_cations_1e14_per_cm2": {"Pb": 5.44, "Sc": 1.81}, "method": "Learned potentials made this structure. NEP89 quenched the two films, and PET-MAD relaxed them, and then, with every mass set to 25 u, melted the middle of the stack at 5000 K, held it at 3200 K for 4.5 ps, cooled it to 1400 K in 9 ps and then to 100 K, and relaxed it. r²SCAN at 500 eV (PAW, Γ point, dipole correction) then relaxed it for up to 12 steps, towards 0.12 eV/Å. Atoms tagged 0 stayed where the potentials put them, and those tagged 2 moved as one body. The undoped stacks' and crystalline oxides' values were calculated beforehand in the DFT code, with the same PAW files. A threshold shift is the vacuum step of a blank, which is the same stack with a layer of HfO₂, less this stack's.", "check_against_measurements": "This method missed its check: for six elements, differences between mean shifts were 0.32 V off, where 0.25 was allowed and predicting no change gives 0.44. That supports a large change's direction, and not its size. The other quantities are unchecked. No measured shift was compared for Pb. Measured with Sc alone, in other stacks: −0.05 V for a whole film of its oxide, with fixed charge taken out (Adachi et al., ECS Transactions 11(4), 157, 2007).", "limits": "There is no silicon channel, gate metal or fixed charge, and the layer was put at the interface by hand. The potentials have no explicit long-range electrostatics. PET-MAD's energies favour large dipoles more than r²SCAN's do, so it probably exaggerates differences between layers. The slab's free faces can set its gap. The melt's height is fixed by an assumed volume for each oxide, which the added thickness mostly repeats.", "note": "This is one small glass. Its step scatters from glass to glass by 0.6 to 1.2 V, depending on the layer, so only the mean of many is a prediction. A state's shares are as the DFT code divides it among the atoms, and another division would give other shares.", "zero_of_the_shifts": "The blank only adds HfO₂ to HfO₂, which should shift nothing, yet its vacuum step lies 0.26 ± 0.05 V from that of the stack with no layer, for an unknown cause. So the zero of these shifts is unsure by about that much, and those from the blank were mostly more negative than the measured ones.", "threshold_shift_of_all_cells_V": {"mean": -0.781, "standard_error": 0.069, "cells": 127, "mean_from_the_stack_with_no_layer": -0.507}, "r2SCAN": {"vacuum_step_hafnia_less_silica_eV": -1.426, "slab_gap_eV": 3.96, "highest_filled_state_shares": {"Si": 0.0, "O": 0.72, "Hf": 0.04, "Pb": 0.23, "Sc": 0.01}, "lowest_empty_state_shares": {"Si": 0.01, "O": 0.45, "Hf": 0.19, "Pb": 0.33, "Sc": 0.02}, "threshold_shift_V": -0.666, "largest_force_left_eV_per_angstrom": 0.103, "dopants": {"Pb": {"effective_coordination_number": 3.82, "oxygen_bond_angstrom": 2.377, "share_of_its_oxygens_on_Si": 0.56, "share_of_its_oxygens_on_Hf": 0.56}, "Sc": {"effective_coordination_number": 4.7, "oxygen_bond_angstrom": 2.041, "share_of_its_oxygens_on_Si": 0.33, "share_of_its_oxygens_on_Hf": 0.67}}, "Si_O_Si_bridges": 42, "oxygens_on_one_Si": 12, "O_O_bonds": 0}, "structure_from_the_learned_potentials": {"cell_angstrom": [10.5, 10.5, 29.0], "elements": "Si O Si Si Si O O O O Si O O Si O O O O O Si O O Si O O Si Si O Si O Si O O O O Si O O Si O Si O O O Si Si O Si Si Si O Si O O O Si O O O O O O O O Si O O O O O Si O O O Hf Hf Hf Hf Hf Hf O Hf O Hf O O O O O Hf Hf O O O O Hf O O O Hf O O O O O Hf O O O O Hf Hf Hf Hf O O O O O O O O Hf O Hf O O O Hf O O O O Hf O O O O Hf O Hf O O Hf O Pb Sc O O O O O Pb Pb Pb O Pb O Pb O O Sc", "tags": "11110110001110111110001100100110001001000111100100111100011001000011011112122121111121212221122221111212121121221211221111211221112211222222122211111111111111111", "positions_angstrom": [[7.841, 8.774, 11.351], [8.537, 10.199, 11.523], [9.891, 6.017, 16.347], [2.21, 7.102, 9.416], [8.864, 7.868, 6.318], [0.044, 1.361, 11.682], [1.252, 5.843, 9.8], [5.533, 2.681, 6.656], [7.373, 4.471, 6.016], [2.384, 2.802, 8.872], [4.532, 8.081, 12.475], [9.423, 4.425, 10.234], [5.567, 4.758, 11.782], [10.433, 10.126, 8.547], [7.192, 8.597, 12.838], [8.808, 1.416, 9.658], [8.931, 7.727, 10.645], [3.31, 1.736, 9.684], [7.874, 7.474, 9.358], [9.747, 3.645, 5.367], [7.304, 3.575, 8.46], [9.928, 2.061, 5.747], [9.931, 6.233, 18.006], [2.439, 7.961, 10.771], [4.35, 5.27, 8.776], [6.373, 3.944, 7.166], [4.164, 9.871, 10.412], [0.784, 9.171, 7.535], [3.167, 4.187, 8.657], [4.351, 6.927, 13.64], [0.752, 4.435, 12.031], [6.188, 0.344, 5.637], [8.029, 0.079, 7.482], [1.421, 7.861, 8.22], [0.564, 4.525, 10.448], [2.064, 2.247, 7.408], [4.922, 0.519, 7.99], [6.324, 1.836, 11.845], [10.311, 8.581, 6.398], [8.949, 4.845, 6.149], [3.718, 6.763, 8.855], [2.551, 9.734, 12.66], [0.913, 5.862, 15.867], [8.434, 4.633, 8.97], [4.577, 0.709, 9.585], [1.906, 10.106, 6.851], [2.13, 1.106, 6.275], [9.061, 1.201, 11.236], [5.07, 1.144, 6.49], [5.334, 5.141, 7.507], [6.823, 9.879, 13.806], [8.144, 10.257, 14.725], [5.867, 1.31, 10.376], [7.523, 5.921, 9.294], [7.746, 10.481, 5.877], [3.649, 1.097, 5.691], [9.071, 6.394, 5.644], [5.005, 4.954, 10.25], [7.06, 5.242, 11.947], [9.815, 1.931, 7.376], [0.899, 1.515, 5.276], [6.182, 0.621, 12.928], [9.45, 4.824, 7.706], [9.256, 0.728, 8.315], [8.181, 7.773, 7.804], [7.981, 8.925, 5.437], [5.454, 3.144, 12.198], [7.93, 2.227, 11.894], [8.751, 1.072, 5.16], [3.468, 8.977, 11.578], [6.808, 8.521, 10.068], [1.091, 3.168, 9.727], [1.634, 1.106, 20.23], [6.857, 9.189, 23.411], [5.301, 7.633, 16.966], [8.607, 6.605, 22.312], [5.105, 1.353, 22.31], [3.249, 5.34, 19.596], [5.105, 6.602, 22.313], [5.095, 5.946, 20.208], [6.934, 5.203, 19.688], [5.212, 6.982, 15.068], [8.534, 2.392, 18.708], [9.881, 9.184, 17.823], [1.604, 10.484, 23.781], [8.578, 6.468, 20.112], [10.36, 5.196, 21.833], [10.193, 3.621, 18.142], [10.356, 9.191, 23.412], [1.605, 6.603, 22.317], [10.353, 10.445, 21.828], [6.612, 3.522, 18.605], [10.452, 1.207, 18.327], [3.354, 10.44, 21.826], [10.356, 3.939, 23.414], [6.857, 2.466, 22.022], [1.604, 2.79, 23.837], [3.893, 9.036, 17.008], [10.091, 2.978, 16.03], [8.669, 1.096, 20.224], [6.94, 8.992, 17.508], [8.607, 8.04, 23.839], [5.31, 1.6, 16.429], [5.105, 10.481, 23.782], [6.697, 10.07, 19.787], [10.357, 7.722, 22.022], [1.59, 3.95, 19.808], [6.893, 0.974, 18.382], [8.604, 10.482, 23.786], [3.33, 10.212, 19.736], [8.607, 1.354, 22.312], [3.356, 9.189, 23.41], [8.462, 7.736, 18.339], [1.606, 8.043, 23.84], [5.07, 1.155, 20.159], [3.243, 1.036, 18.192], [6.858, 10.439, 21.826], [3.355, 7.715, 22.024], [5.009, 9.06, 19.649], [6.804, 6.488, 18.076], [3.765, 6.355, 17.761], [5.062, 2.188, 18.32], [10.356, 2.473, 22.019], [1.649, 2.416, 18.506], [1.58, 2.819, 16.496], [6.857, 7.716, 22.023], [8.603, 5.231, 23.784], [10.372, 10.228, 19.643], [8.465, 9.066, 19.867], [8.628, 3.949, 20.042], [5.106, 2.789, 23.836], [3.352, 5.188, 21.83], [10.356, 5.046, 19.693], [3.681, 3.641, 18.503], [6.854, 5.19, 21.828], [3.355, 2.466, 22.023], [5.104, 5.231, 23.786], [3.355, 3.938, 23.414], [8.608, 2.79, 23.839], [1.603, 1.355, 22.308], [1.65, 9.184, 19.427], [5.106, 8.04, 23.837], [6.856, 3.937, 23.412], [1.606, 5.232, 23.793], [3.639, 0.183, 15.464], [9.66, 9.352, 15.831], [0.972, 9.326, 15.296], [4.602, 5.494, 12.892], [9.1, 7.41, 16.003], [1.576, 6.399, 20.105], [9.077, 4.723, 15.846], [1.509, 2.362, 12.838], [8.92, 4.57, 12.98], [2.923, 4.949, 15.738], [8.532, 1.85, 16.623], [1.096, 8.151, 13.348], [10.252, 2.709, 14.143], [1.819, 7.997, 17.364], [5.754, 9.707, 15.021], [2.821, 6.933, 14.194], [6.937, 0.432, 16.409]]}, "structure_after_r2SCAN": {"cell_angstrom": [10.5, 10.5, 29.0], "elements": "Si O Si Si Si O O O O Si O O Si O O O O O Si O O Si O O Si Si O Si O Si O O O O Si O O Si O Si O O O Si Si O Si Si Si O Si O O O Si O O O O O O O O Si O O O O O Si O O O Hf Hf Hf Hf Hf Hf O Hf O Hf O O O O O Hf Hf O O O O Hf O O O Hf O O O O O Hf O O O O Hf Hf Hf Hf O O O O O O O O Hf O Hf O O O Hf O O O O Hf O O O O Hf O Hf O O Hf O Pb Sc O O O O O Pb Pb Pb O Pb O Pb O O Sc", "tags": "11110110001110111110001100100110001001000111100100111100011001000011011112122121111121212221122221111212121121221211221111211221112211222222122211111111111111111", "positions_angstrom": [[7.641, 8.782, 11.302], [8.331, 10.195, 11.431], [9.301, 6.496, 15.988], [2.195, 7.08, 9.383], [8.864, 7.868, 6.318], [-0.178, 1.269, 11.912], [1.223, 5.827, 9.702], [5.533, 2.681, 6.656], [7.373, 4.471, 6.016], [2.384, 2.802, 8.872], [4.402, 8.118, 12.336], [9.418, 4.444, 10.242], [5.421, 4.739, 11.789], [10.433, 10.126, 8.547], [6.964, 8.615, 12.776], [8.857, 1.442, 9.669], [8.786, 7.727, 10.682], [3.256, 1.718, 9.686], [7.804, 7.46, 9.334], [9.747, 3.645, 5.367], [7.304, 3.575, 8.46], [9.928, 2.061, 5.747], [9.306, 6.657, 17.644], [2.318, 7.984, 10.72], [4.35, 5.27, 8.776], [6.373, 3.944, 7.166], [4.104, 9.848, 10.298], [0.784, 9.171, 7.535], [3.167, 4.187, 8.657], [4.027, 6.955, 13.425], [0.842, 4.551, 11.969], [6.188, 0.344, 5.637], [8.029, 0.079, 7.482], [1.421, 7.861, 8.22], [0.571, 4.525, 10.407], [2.064, 2.247, 7.408], [4.922, 0.519, 7.99], [6.137, 1.846, 11.787], [10.311, 8.581, 6.398], [8.949, 4.845, 6.149], [3.718, 6.763, 8.855], [2.455, 9.845, 12.512], [0.318, 6.304, 15.49], [8.437, 4.622, 8.967], [4.521, 0.712, 9.543], [1.906, 10.106, 6.851], [2.13, 1.106, 6.275], [8.892, 1.206, 11.267], [5.07, 1.144, 6.49], [5.334, 5.141, 7.507], [6.424, 9.886, 13.68], [7.665, 10.521, 14.554], [5.797, 1.351, 10.286], [7.509, 5.899, 9.302], [7.746, 10.481, 5.877], [3.649, 1.097, 5.691], [9.071, 6.394, 5.644], [5.034, 4.955, 10.216], [6.897, 5.209, 12.095], [9.815, 1.931, 7.376], [0.899, 1.515, 5.276], [5.782, 0.59, 12.776], [9.45, 4.824, 7.706], [9.256, 0.728, 8.315], [8.181, 7.773, 7.804], [7.981, 8.925, 5.437], [5.245, 3.136, 12.154], [7.721, 2.171, 11.874], [8.751, 1.072, 5.16], [3.358, 9.024, 11.464], [6.676, 8.477, 9.984], [1.069, 3.148, 9.714], [0.934, 1.529, 19.851], [6.165, 9.587, 23.039], [4.743, 8.002, 16.63], [7.915, 7.003, 21.94], [4.412, 1.752, 21.937], [2.576, 5.697, 19.222], [4.413, 7.001, 21.941], [4.413, 6.322, 19.837], [6.246, 5.586, 19.319], [4.761, 7.038, 14.89], [7.822, 2.802, 18.354], [9.278, 9.561, 17.536], [0.912, 10.882, 23.408], [7.912, 6.855, 19.752], [9.668, 5.595, 21.46], [9.462, 4.048, 17.747], [9.664, 9.59, 23.04], [0.913, 7.002, 21.944], [9.66, 10.844, 21.455], [5.898, 3.912, 18.248], [9.744, 1.601, 17.944], [2.662, 10.839, 21.453], [9.664, 4.338, 23.041], [6.165, 2.865, 21.649], [0.911, 3.188, 23.465], [3.274, 9.335, 16.651], [9.333, 3.45, 15.683], [7.986, 1.502, 19.857], [6.288, 9.402, 17.342], [7.915, 8.439, 23.467], [4.678, 1.884, 16.044], [4.413, 10.88, 23.41], [6.024, 10.446, 19.41], [9.665, 8.12, 21.649], [0.89, 4.327, 19.389], [6.224, 1.383, 18.029], [7.912, 10.881, 23.414], [2.663, 10.624, 19.388], [7.915, 1.752, 21.939], [2.664, 9.588, 23.038], [7.835, 8.153, 18.047], [0.913, 8.442, 23.468], [4.38, 1.559, 19.771], [2.556, 1.409, 17.809], [6.166, 10.838, 21.454], [2.663, 8.114, 21.652], [4.314, 9.458, 19.331], [6.197, 6.868, 17.726], [3.13, 6.722, 17.425], [4.37, 2.547, 17.899], [9.663, 2.872, 21.646], [0.968, 2.776, 18.1], [0.802, 3.12, 16.088], [6.165, 8.114, 21.65], [7.911, 5.63, 23.411], [9.705, 10.645, 19.302], [7.818, 9.464, 19.575], [7.941, 4.34, 19.684], [4.414, 3.188, 23.464], [2.66, 5.587, 21.458], [9.674, 5.437, 19.316], [2.982, 4.008, 18.09], [6.161, 5.588, 21.456], [2.663, 2.865, 21.65], [4.412, 5.629, 23.414], [2.662, 4.336, 23.041], [7.915, 3.189, 23.467], [0.911, 1.754, 21.936], [0.989, 9.589, 19.141], [4.414, 8.439, 23.464], [6.164, 4.336, 23.039], [0.913, 5.631, 23.42], [3.052, 0.341, 14.972], [9.273, 9.784, 15.556], [0.591, 9.688, 14.97], [4.329, 5.51, 12.741], [8.564, 7.902, 15.628], [0.907, 6.773, 19.715], [8.431, 5.246, 15.464], [1.077, 2.602, 13.033], [8.917, 5.393, 12.82], [2.335, 5.285, 15.438], [7.811, 2.29, 16.241], [0.771, 8.442, 13.035], [9.595, 3.366, 13.763], [1.256, 8.314, 17.142], [5.322, 9.684, 14.868], [2.447, 7.048, 13.813], [6.328, 0.79, 16.097]]}, "run_times": ["melt and quench of 2 cells with the learned potential PET-MAD, 64 runs (161 atoms): 2,574 to 8,389 s each on 4 vCPUs (AMD EPYC, Intel Xeon).", "r²SCAN relaxation, 128 runs (161 atoms): 114 to 1,259 s each on 16 vCPUs (AMD EPYC, Intel Xeon).", "HSE06 single point, 4 runs (161 atoms): 429 to 962 s each on 16 vCPUs (AMD EPYC, Intel Xeon)."]}